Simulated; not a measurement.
{"formula": "Fe5Co6Ge", "space_group": "Immm", "property": "electric field gradients and quadrupole couplings", "method": {"name": "r²SCAN", "program": "dft", "known_error": "In our tests on 74 crystals, none a known magnet or with a U, 83 quadrupole couplings lay typically 10% from the measured ones, but small ones can be far off, and in four salts with nearly degenerate d orbitals Fe's Mössbauer splittings were mostly 1.6 to 3 times too large."}, "notes": ["The gradients are for atoms at rest. Vzz is the tensor's principal value of largest size. A coupling is the size of eQVzz/h, for the isotope's tabulated quadrupole moment Q (Stone, IAEA, INDC(NDS)-0833, 2021). A site's number counts its element's sites in the structure's order.", "The gradients are those of the magnetic state, whose order, uneven filling of the orbitals or slight distortion can give a site a gradient or an asymmetry that the structure's symmetry forbids. Where it makes a site's atoms differ, the largest is given. An NQR line leaves out the hyperfine field of that order, which would split it.", "The remaining notes are on the crystal's structure and ground state.", "r²SCAN puts the magnetic metals Cr, Fe and Co too low in energy beside many of their compounds, so one that has been made can seem unstable, most of all where that element is among its competing phases.", "r²SCAN can give a metal moments that are too large, or that the real one lacks, and can choose the wrong order."], "caution": "Some of these results are doubtful; see the notes after them.", "values": {"sites": {"Fe1": {"Vzz_1e21_V_per_m2": 3.33, "asymmetry": 0.24}, "Fe2": {"Vzz_1e21_V_per_m2": -1.53, "asymmetry": 0.13}, "Fe3": {"Vzz_1e21_V_per_m2": null}, "Co1": {"Vzz_1e21_V_per_m2": 0.51, "asymmetry": 0.14, "Vzz_axis": "along a", "isotope": "59Co", "quadrupole_coupling_size_MHz": 5.14, "highest_NQR_line_MHz": 1.1}, "Co2": {"Vzz_1e21_V_per_m2": 0.59, "asymmetry": 0.02, "Vzz_axis": "along its bonds to Fe and Ge", "isotope": "59Co", "quadrupole_coupling_size_MHz": 5.96, "highest_NQR_line_MHz": 1.28}, "Ge": {"Vzz_1e21_V_per_m2": -0.84, "asymmetry": 0.2, "isotope": "73Ge", "quadrupole_coupling_size_MHz": 4.0, "highest_NQR_line_MHz": 0.664}}}, "structure": {"cell": {"a": 4.028, "b": 5.689, "c": 12.088}, "sites": [["Fe", "2a", 0, 0, 0], ["Fe", "4i", 0, 0, 0.3329], ["Fe", "4j", 0.5, 0, 0.1669], ["Co", "4h", 0, 0.2543, 0.5], ["Co", "8l", 0, 0.2475, 0.1684], ["Ge", "2d", 0.5, 0, 0.5]], "relaxed_in": "r²SCAN", "starting_structure": "a calculated one from the Alexandria database"}, "ground_state": {"method": "r²SCAN", "program": "dft", "energy_above_hull_meV_per_atom": 5, "magnetic_order": "ferromagnetic"}, "notes_on_the_results": {"notes": ["In 10²¹ V/m², Vzz comes out as −0.07 (asymmetry 0.20) at Fe3. That isn't given as a value, since it changes much with the k-points.", "At Co1, a coarser mesh of k-points changes the gradient by 11%.", "At Co2, a coarser mesh of k-points changes the gradient by 7%.", "By Löwdin's projections, Co1's d orbitals hold 7.84 electrons, and dxy + dx²−y² − (dxz + dyz)/2 − dz² is −0.02, with z along the axis of Vzz; Co2's d orbitals hold 7.80 electrons, and dxy + dx²−y² − (dxz + dyz)/2 − dz² is −0.01, with z along the axis of Vzz. These counts move charge from anions to cations, so they compare only between sites with like neighbours, and to about 0.03 electron. A positive imbalance makes Vzz more positive, but uneven p orbitals, which aren't counted, often outweigh it.", "At Fe1, Fe2 and Ge, a coarser mesh of k-points may change the gradient by up to a quarter, or by 0.04 × 10²¹ V/m² where it is small."]}, "run_times": {"this_property": ["r²SCAN single point with electric field gradients, 2 runs (12 atoms, spin-polarised): 37 s (576 k-points) and 99 s (1,536 k-points) on 16 vCPUs (AMD EPYC).", "r²SCAN single point (12 atoms, 576 k-points, spin-polarised): 62 s on 16 vCPUs (AMD EPYC).", "Together these used 53 vCPU-minutes."]}}